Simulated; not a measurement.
{"formula": "HfTi2Pt4Sb4", "space_group": "I-42m", "property": "infrared spectrum", "method": {"name": "r²SCAN, from the harmonic vibrations at Γ and the Born charges", "program": "dft", "known_error": "In our tests of r²SCAN on 200 measured infrared and Raman lines of 41 crystals, half of the frequencies were within 1.6% and nine in ten within 7%, soft ones worst, but no intensity was compared with a measurement."}, "notes": ["By symmetry, the optical modes are 3A1 + 2B1, seen in Raman spectra alone; 5B2 + 9E, seen in both Raman and infrared spectra; and 2A2, seen in neither.", "Only a few kinds of bond are examined in naming a mode's motion, so it may also stretch others.", "The lines are at their harmonic, transverse frequencies. Stability away from Γ wasn't calculated. Intensities are areas, averaged over directions and for a mole of the formula as it's written. A relative one has the largest as 100, and is null where symmetry forbids the line. Brackets give the direction of the field that is absorbed. Only the main shares of the kinetic energy are given.", "The values leave out spin–orbit coupling.", "The remaining notes are on the crystal's structure and ground state.", "With spin–orbit coupling a gap in r²SCAN is usually too narrow, so it needn't be nearer the real one than the gap without."], "caution": "The crystal's structure or ground state is in some doubt; see the notes after the results.", "values": {"infrared_active_lines": 14, "strongest_line_cm-1": 200, "its_intensity_km_per_mol": 555, "total_intensity_km_per_mol": 1754, "highest_polar_longitudinal_frequency_cm-1": 264, "lines": [{"frequency_cm-1": 89, "symmetry": "E (⊥ c)", "relative_intensity": 0, "raman_active": true, "kinetic_energy": "Pt 68%, Sb 30%"}, {"frequency_cm-1": 91, "symmetry": "E (⊥ c)", "relative_intensity": 7, "raman_active": true, "kinetic_energy": "Pt 68%, Sb 20%"}, {"frequency_cm-1": 100, "symmetry": "A2", "relative_intensity": null, "raman_active": false, "kinetic_energy": "Pt 77%, Sb 23%"}, {"frequency_cm-1": 103, "symmetry": "B1", "relative_intensity": null, "raman_active": true, "kinetic_energy": "Pt 99%"}, {"frequency_cm-1": 105, "symmetry": "A1", "relative_intensity": null, "raman_active": true, "kinetic_energy": "Pt 53%, Sb 47%"}, {"frequency_cm-1": 117, "symmetry": "E (⊥ c)", "relative_intensity": 2, "raman_active": true, "kinetic_energy": "Sb 70%"}, {"frequency_cm-1": 127, "symmetry": "B2 (∥ c)", "relative_intensity": 0, "raman_active": true, "kinetic_energy": "Hf 41%, Pt 31%, Sb 23%"}, {"frequency_cm-1": 135, "symmetry": "B2 (∥ c)", "relative_intensity": 0, "raman_active": true, "kinetic_energy": "Pt 47%, Sb 47%"}, {"frequency_cm-1": 139, "symmetry": "A1", "relative_intensity": null, "raman_active": true, "kinetic_energy": "Pt 98%"}, {"frequency_cm-1": 140, "symmetry": "E (⊥ c)", "relative_intensity": 14, "raman_active": true, "kinetic_energy": "Sb 48%, Pt 23%, Hf 22%", "motion": "stretches Pt–Sb"}, {"frequency_cm-1": 161, "symmetry": "E (⊥ c)", "relative_intensity": 13, "raman_active": true, "kinetic_energy": "Sb 60%, Ti 18%, Pt 15%", "motion": "stretches Pt–Sb"}, {"frequency_cm-1": 168, "symmetry": "B2 (∥ c)", "relative_intensity": 14, "raman_active": true, "kinetic_energy": "Sb 64%, Pt 27%", "motion": "stretches Pt–Sb"}, {"frequency_cm-1": 170, "symmetry": "A2", "relative_intensity": null, "raman_active": false, "kinetic_energy": "Sb 77%, Pt 23%", "motion": "stretches Pt–Sb"}, {"frequency_cm-1": 178, "symmetry": "B2 (∥ c)", "relative_intensity": 48, "raman_active": true, "kinetic_energy": "Pt 40%, Hf 39%, Sb 18%"}, {"frequency_cm-1": 182, "symmetry": "E (⊥ c)", "relative_intensity": 17, "raman_active": true, "kinetic_energy": "Sb 68%, Hf 17%", "motion": "stretches Pt–Sb"}, {"frequency_cm-1": 183, "symmetry": "A1", "relative_intensity": null, "raman_active": true, "kinetic_energy": "Sb 51%, Pt 49%", "motion": "stretches Pt–Sb"}, {"frequency_cm-1": 200, "symmetry": "E (⊥ c)", "relative_intensity": 100, "raman_active": true, "kinetic_energy": "Sb 38%, Pt 38%", "motion": "stretches Pt–Sb"}, {"frequency_cm-1": 239, "symmetry": "E (⊥ c)", "relative_intensity": 54, "raman_active": true, "kinetic_energy": "Ti 80%"}, {"frequency_cm-1": 249, "symmetry": "B2 (∥ c)", "relative_intensity": 47, "raman_active": true, "kinetic_energy": "Ti 78%, Sb 17%"}, {"frequency_cm-1": 250, "symmetry": "B1", "relative_intensity": null, "raman_active": true, "kinetic_energy": "Ti 99%"}, {"frequency_cm-1": 264, "symmetry": "E (⊥ c)", "relative_intensity": 0, "raman_active": true, "kinetic_energy": "Ti 78%, Sb 20%"}]}, "structure": {"cell": {"a": 6.268, "c": 12.271}, "sites": [["Hf", "2a", 0, 0, 0], ["Ti", "4d", 0, 0.5, 0.25], ["Pt", "8i", 0.2362, 0.2362, 0.1336], ["Sb", "4c", 0, 0.5, 0], ["Sb", "4e", 0, 0, 0.2663]], "relaxed_in": "r²SCAN", "starting_structure": "a calculated one from the Open Quantum Materials Database"}, "ground_state": {"method": "r²SCAN", "program": "dft", "energy_above_hull_meV_per_atom": 8, "magnetic_order": "none"}, "notes_on_the_results": {"notes": ["The Born charges, as means over directions and each element's atoms, are 2.94 for Hf, 2.28 for Ti, −3.44 for Pt and 1.57 for Sb. A line's dipole needn't follow from the mean Born charges, since their principal values run from 0.92 to 1.98 for Sb.", "The remaining notes are on the crystal's structure and ground state.", "Without spin–orbit coupling, a narrow gap in r²SCAN of a compound of Sb, Te, Hg or Tl can be too wide as well as too narrow."]}, "run_times": {"this_property": ["r²SCAN DFPT Γ-point phonons, permittivity and Born charges with their ground state (11 atoms, 5×5×5 k-mesh, further k-points of its own for the field's response): 85 s on 16 vCPUs (AMD EPYC)."]}}